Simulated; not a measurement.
{"formula": "Na3Pr(BO3)2", "space_group": "P2_1/c", "property": "Bader charges", "method": {"name": "r²SCAN, with Bader's analysis of the density", "program": "our DFT code", "known_error": "In our tests on ten compounds of lanthanides with 4f in the core, our DFT code's charge on the lanthanide was 0.03 to 0.08 e higher than VASP's, and no other element's differed by more."}, "notes": ["A Bader charge is not an oxidation state: in a salt it's usually smaller, and in an alloy it also counts how the atoms share the space.", "Our own script averages the atoms' charges, and gives any maximum of the density on a bond between two like atoms of a non-metal or metalloid to those atoms.", "The remaining notes are on the crystal's structure and ground state.", "Pr is calculated as trivalent, with its 4f electrons held in the core, so their moment and levels are left out. Its PAW file is pslibrary's, regenerated with an added f projector that was set by agreement with VASP.", "Pr's filled 4f level can really lie above the anions' bands, and narrow the gap greatly.", "The gap in r²SCAN is usually too narrow, unless a real 4f level lies inside it."], "values": {"mean_charges_e": {"Na": 0.88, "Pr": 2.26, "B": 2.38, "O": -1.61}, "mean_basin_volumes_Å3": {"Na": 8.7, "Pr": 16.6, "B": 1.8, "O": 17.1}}, "structure": {"cell": {"a": 6.667, "b": 8.786, "c": 12.099, "beta": 122.75}, "sites": [["Na", "4e", 0.0804, 0.1845, 0.1057], ["Na", "4e", 0.0799, 0.0617, 0.3889], ["Na", "4e", 0.3221, 0.7318, 0.842], ["Pr", "4e", 0.4854, 0.616, 0.6437], ["B", "4e", 0.0827, 0.1007, 0.8612], ["B", "4e", 0.3634, 0.5656, 0.1219], ["O", "4e", 0.1104, 0.6023, 0.6283], ["O", "4e", 0.1223, 0.2166, 0.798], ["O", "4e", 0.2448, 0.5206, 0.41], ["O", "4e", 0.2919, 0.083, 0.6146], ["O", "4e", 0.3082, 0.6497, 0.0133], ["O", "4e", 0.4881, 0.6348, 0.2456]], "relaxed_in": "r²SCAN", "starting_structure": "a measured one from the Crystallography Open Database"}, "ground_state": {"method": "r²SCAN", "program": "our DFT code", "energy_above_hull_meV_per_atom": 0, "magnetic_order_without_4f_moments": "none"}, "run_times": {"this_property": ["Our DFT code, r²SCAN single point with Bader charges (48 atoms, 72 k-points): 39 s on 16 vCPUs (AMD EPYC)."]}}